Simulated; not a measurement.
{"formula": "MgNi3Si2", "space_group": "P6_3/mmc", "property": "orbital make-up of the electronic states", "method": {"name": "r²SCAN, with Löwdin's projections of the states", "program": "our DFT code", "known_error": "In our tests on 61 crystals, our DFT code and VASP agreed within 0.05 eV on a centre and 1 point on a share nine times in ten, but another choice of orbitals often changes a share by 10 to 60% of itself, and typically moves a centre by 0.1 eV, or by 0.3 for an early metal's d and 0.7 for a metal's p."}, "notes": ["Our DFT code projects the states on free atoms' orbitals, made orthogonal by Löwdin's method, and our own script averages over energy, so counts and shares are approximate.", "A shell's centre is the mean energy of the middle 80% of its filled states, over all its element's atoms, and its marks are the means around their 10% and 90% points. Its count includes its share of the bonds, so a formally empty shell has one too.", "Energies are from the Fermi level, and states are counted down to −12 eV, or −17 for Si 3p. A shell may have gaps between its marks, so its centre is a mean and needn't be a level. Weight in a distant band can pull a mark far out, and the centre too.", "Densities of states are of both spins, and are converged to about 5%, except beside narrow peaks and in dips. Those at the Fermi level are averaged over about 0.1 eV, so beside a steep edge they take in its tail.", "The rest of the states lies in shells that aren't named, such as most elements' outer s, or in no orbital, as between the atoms. Most metals' empty p shells aren't projected on, so their neighbours' counts and shares take in part of that weight."], "structure": {"cell": {"a": 3.904, "c": 11.132}, "sites": [["Mg", "2b", 0, 0, 0.25], ["Ni", "2a", 0, 0, 0], ["Ni", "4f", "1/3", "2/3", 0.12], ["Si", "4f", "1/3", "2/3", 0.5885]], "relaxed_in": "r²SCAN", "starting_structure": "a calculated one from the Alexandria database"}, "values": {"filled_shells": {"Ni 3d": {"electrons_per_atom": 9.0, "centre_eV": -2.7, "lower_mark_eV": -4.6, "upper_mark_eV": -1.5}, "Si 3p": {"electrons_per_atom": 3.2, "centre_eV": -4.71, "lower_mark_eV": -8.1, "upper_mark_eV": -1.3}}, "states_at_the_fermi_level_per_eV_per_atom": 0.4, "mean_states_per_eV_per_atom_in_ranges_from_the_fermi_level": {"−1.5 to 0 eV": 0.39, "−0.3 to 0 eV": 0.38, "0 to 0.3 eV": 0.4, "0 to 1.5 eV": 0.33}, "shares_at_the_fermi_level_percent": {"Ni 3d": 56, "Si 3p": 25, "the rest": 20}, "states_at_the_fermi_level_per_eV_per_atom_of_its_element": {"Ni 3d": 0.45, "Si 3p": 0.3}}, "ground_state": {"method": "r²SCAN", "program": "our DFT code", "energy_above_hull_meV_per_atom": 24, "magnetic_order": "none"}, "notes_on_the_results": {"notes": ["Within 1.5 eV of the Fermi level the density of states, per eV and atom and averaged over about 0.1 eV, is highest (0.91) at the lower end of that range. Within 1.5 eV of the Fermi level it is lowest (0.20) at the upper end of that range."]}, "run_times": {"this_property": ["Our DFT code, r²SCAN single point with density of states (12 atoms, 484 k-points, 2,166-point k-mesh for the density of states): 17 s on 16 vCPUs (AMD EPYC)."]}}